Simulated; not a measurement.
{"formula": "Cs4Zr6BBr17", "space_group": "P-42_1m", "property": "spin–orbit splittings at the band edges", "method": {"name": "r²SCAN with spin–orbit coupling", "program": "dft", "known_error": "In our tests on 11 semiconductors with no atom heavier than tellurium, r²SCAN's split-off energies were typically 5% under the measured ones (in Carrier and Wei, arXiv:cond-mat/0403409), while its gaps are usually too narrow, and its spin splittings have had only one test against measurement (Sakano et al., arXiv:1205.3005)."}, "notes": ["The bands, and so the gap, were made self-consistent with spin–orbit coupling, with no atom moved.", "The remaining notes are on the crystal's structure and ground state.", "The gap of a halide in r²SCAN+rVV10 is typically 25 to 35% too narrow, by our tests."], "values": {"r²SCAN_gap_without_the_coupling_eV": 1.19, "r²SCAN_gap_with_the_coupling_eV": 1.19, "valence_top_at": "Z", "conduction_bottom_at": "M", "valence_spin_splitting_meV": 0, "valence_spin_splitting_coefficient_α_eV_Å": "under 0.05", "conduction_spin_splitting_meV": 0}, "structure": {"cell": {"a": 12.545, "c": 11.512}, "sites": [["Cs", "8f", 0.024, 0.2231, 0.1611], ["Zr", "4e", 0.0936, 0.5936, 0.5191], ["Zr", "4e", 0.0937, 0.5937, 0.8059], ["Zr", "4e", 0.3687, 0.8687, 0.3406], ["B", "2c", 0, 0.5, 0.6626], ["Br", "2a", 0, 0, 0], ["Br", "2c", 0, 0.5, 0.3296], ["Br", "2c", 0, 0.5, 0.9955], ["Br", "4e", 0.2053, 0.7053, 0.3366], ["Br", "4e", 0.2075, 0.7075, 0.9779], ["Br", "4e", 0.2128, 0.7128, 0.6634], ["Br", "8f", 0.0408, 0.2403, 0.4989], ["Br", "8f", 0.045, 0.2431, 0.8242]], "relaxed_in": "r²SCAN+rVV10", "starting_structure": "a calculated one from the Materials Project"}, "ground_state": {"method": "r²SCAN+rVV10", "program": "dft", "energy_above_hull_meV_per_atom": 0, "magnetic_order": "none"}, "notes_on_the_results": {"notes": ["Without the coupling, neither edge is a threefold level that lies clear of the other bands, so no split-off energy is given.", "Spins at the valence edge: the band's two branches lie within 1 meV of each other. Near Z they have no splitting that is linear in k, or one with a coefficient under 0.05 eV Å. The fit gives about 0.006, which is too small to be resolved here.", "Spins at the conduction edge: the band's two branches lie within 1 meV of each other. At M the level is fourfold, or nearly, so no one linear coefficient describes it."]}, "run_times": {"this_property": ["r²SCAN single point (56 atoms, 8 k-points): 56 s on 4 vCPUs (AMD EPYC).", "r²SCAN single point (56 atoms, 36 k-points): 37 s on 16 vCPUs (AMD EPYC).", "r²SCAN single point with band energies, 2 runs (56 atoms, 8 k-points): 41 s (bands at 20 k-points) and 64 s (bands at 26 k-points) on 16 vCPUs (AMD EPYC).", "r²SCAN+SOC single point with band energies (56 atoms, 8 k-points, with a search for the band edges over many further k-points): 11 min on 16 vCPUs (AMD EPYC).", "Together these used 3.7 vCPU-hours."]}}